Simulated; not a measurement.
{"formula": "KNaIn2Br6", "space_group": "R3", "property": "refractive index and optical absorption", "method": {"name": "r²SCAN+rVV10 by independent particles, moved to HSE06's gap, without excitons, local fields, phonons or spin–orbit coupling", "program": "dft", "known_error": "In our tests on 54 crystals with direct gaps over 1.2 eV, it missed the refractive index measured below the gap by 3% on average, while Abbe numbers were about a quarter too high, and absorption near the edge was often only half the measured."}, "notes": ["The onsets share the error of HSE06's gap. In our tests on 31 oxides and halides of Zn, Cd, Ga, In, Ge, Sn or Sb, HSE06's gap was nearly always narrower than the measured one, by 0.55 eV on average.", "Coordinates of k are in the reciprocal axes of the conventional cell.", "The remaining notes are on the crystal's structure and ground state.", "The gap of a halide in r²SCAN+rVV10 is typically 25 to 35% too narrow, by our tests."], "values": {"refractive_index_at_long_wavelengths": 1.99, "electronic_permittivity": 3.95, "refractive_index_at_589_nm": 2.23, "refractive_index_at_589_nm_by_polarisation": {"across c": 2.25, "along c": 2.17}, "birefringence_at_long_wavelengths": 0.026, "birefringence_at_589_nm": 0.079, "abbe_number": null, "onset_of_direct_absorption_at_1_per_μm_eV": 2.48, "onset_above_band_gap_eV": 0.26, "onset_of_direct_absorption_at_10_per_μm_eV": 2.49, "direct_absorption_at_589_nm_per_μm": 0, "efficiency_of_an_ideal_solar_cell_0.5_μm_thick_by_direct_absorption_percent": 10.6}, "structure": {"cell": {"a": 7.724, "c": 19.453}, "sites": [["K", "3a", 0, 0, 0], ["Na", "3a", 0, 0, 0.492], ["In", "3a", 0, 0, 0.198], ["In", "3a", 0, 0, 0.6923], ["Br", "9b", 0.0065, 0.7121, 0.7671], ["Br", "9b", 0.069, 0.3807, 0.2712]], "relaxed_in": "r²SCAN+rVV10", "starting_structure": "a calculated one from the Alexandria database"}, "ground_state": {"method": "r²SCAN+rVV10", "program": "dft", "energy_above_hull_meV_per_atom": 62, "magnetic_order": "none"}, "notes_on_the_results": {"notes": ["Every transition is moved up by 0.49 eV, which makes the least direct gap 2.48 eV, as in HSE06. The band gap in HSE06 is 2.22 eV, and without phonons nothing is absorbed between the two.", "The transition across r²SCAN+rVV10's least direct gap, at the zone-boundary point k = (0.5, 0, 0.5), is allowed: its Kane energy 2|p|²/m is 1.33 eV, as a mean over polarisations (1.8 across c and 0.46 along c).", "Up to 9 eV, the mean ε₂, smoothed by 0.1 eV, has peaks of 4.3 at 2.6 eV, 4.1 at 4.7 eV and 5.6 at 6.4 eV.", "The mean index rises by 0.5899 from 656 to 486 nm, for an Abbe number of 2.1, which doesn't count, since the crystal absorbs at or near those wavelengths.", "Sunlight (AM1.5G) offers 10.3 mA/cm² above the band gap of 2.22 eV, of which a film 500 nm thick on a mirror, with no reflection at its front, absorbs 6.1 by direct transitions. With only the radiative loss of a perfect absorber with that gap, a film's efficiency would be 10.6%."]}, "run_times": {"this_property": ["HSE06 single point with band energies (10 atoms, 3×3×3 k-mesh, bands at 3 k-points): 13 s on 16 vCPUs (AMD EPYC).", "r²SCAN+rVV10 single point with independent-particle optics (10 atoms, 4×4×4 k-mesh, 101 bands, k·p interpolation between the k-points): 69 s on 4 vCPUs (Intel Xeon).", "r²SCAN+rVV10 single point with independent-particle optics (10 atoms, 4×4×4 k-mesh, 1 k-point for the optics, 21 empty bands): 76 s on 4 vCPUs (Intel Xeon).", "Together these used 13 vCPU-minutes."]}}